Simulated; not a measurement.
{"material": "Sc on CdS(10-10)", "family": "semiconductors under one contact", "design": {"semiconductor": "CdS", "face": "(10-10)", "contact": "Sc"}, "name": "Sc on CdS(10-10)", "semiconductor": "CdS", "semiconductor_face": "(10-10)", "contact": "Sc", "contact_structure": "hcp", "contact_space_group": "P6_3/mmc", "spin": "none, so any magnetic order is left out", "terminating_element": null, "segregated_element": null, "method": "Periodic cells of alternating semiconductor and contact, each with two interfaces and its own orientation of the contact, which takes the strain. The learned potential PET-MAD chose each cell's endings and arrangement. Our DFT code then relaxed all but the semiconductor's middle in r²SCAN (PAW, 480 eV). A barrier joins r²SCAN's Fermi level to the bulk's HSE06 band edges through the electrostatic potential in that middle, with spin–orbit coupling in the valence edge. It and the interface energy are means of the cell's two interfaces. The interface energy is against the bulk semiconductor and the strained contact, whose strain energy is the learned potential's, at the chemical potentials given, which are in the middle of any range that is left free, and against the pure element for any added atoms. That with no reservoir has each cell at the potentials that favour it least, of those that the two crystals allow. A relaxation has settled once its forces are under 0.12 eV/Å and the next step promises under 0.03 eV, or once they are under 0.35 eV/Å and two steps have gained under 0.03 eV.", "check_against_measurements": {"summary": "The calculated electron barriers were compared with 84 published values, for cleanly laid metals and a few silicides on 16 semiconductors, and their difference between two semiconductors under one contact was 0.42 eV off (root mean square), or 0.38 eV without two partly finished cases. Diamond, SiC, GaN and ZnO were then set aside, as their barriers had been 0.6 to 1.2 eV off in separate checks of changing the contact, and on the other eleven it was 0.30 eV off, against 0.58 eV for predicting none, with barriers that were 0.16 eV too low on average, and nearly 0.4 eV on ZnS, ZnTe and CdTe. The difference between two contacts on one III–V crystal was worse than predicting none, and so was that between two nitrides or other such compounds on Si or Ge. On Ge, counting a later comparison, six of the seven contacts that were calculated under 0.35 eV measure 0.49 to 0.60. The ordered alloys, InAs, GaSb, AlSb, AlP, BP, BAs, BeTe, CdSe, the polar faces of CdS, compound contacts on any of these but Si and Ge, hole barriers, interface energies and the effect of changing the face are unchecked.", "properties": {"electron barrier": {"bar": "missed, with an error in a change of 0.42 eV, against a bar of 0.40 and 1.50 for predicting no change, once two partly finished cases are counted", "least_change_taken_as_resolved": "0.45 eV"}}, "failed": {"a barrier's change between two contacts on one III–V crystal": "an error in a change of 0.22 eV, against a bar of 0.40 and 0.17 for predicting no change", "a barrier's change between two nitrides or other such compounds on Si or Ge": "an error in a change of 0.36 eV, against a bar of 0.40 and 0.26 for predicting no change"}}, "notes": ["every interface is clean and at 0 K; the search lets the outer 3 to 4 Å of each crystal mix, which for a reactive metal can take up most or all of the contact, as that may be only 11 Å thick", "the search is short and can miss the lowest arrangement, and the barriers have no image lowering or band bending", "the k-mesh is shifted to leave out the zone's centre, so states at a band's very edge aren't sampled; a negative barrier means that the Fermi level lies in the band, and its size is rough", "VASP supplied the band edges' small steps from the k-mesh to the true extrema, and the spin–orbit shift"], "caution": "Some of these results are doubtful; see the notes after them.", "electron_barrier_eV": -0.09, "hole_barrier_eV": 2.25, "hse06_band_gap_eV": 2.16, "interface_energy_J_per_m2": -3.21, "interface_energy_with_no_reservoir_J_per_m2": -2.65, "values_are": "means over the cells", "cells_without_a_result": 0, "barrier_standard_error_eV": 0.15, "barrier_standard_error_is": "from the difference between a cell's two interfaces", "chemical_potentials_against_the_elements_eV": {"Cd": -0.81, "S": -0.81, "Sc": 0.0}, "cells": [{"contact_face": "(10-11)", "contact_strains_percent": [5.4, 1.8], "area_angstrom2": 84.8, "formula": "Cd37S45Sc45", "electron_barrier_eV": 0.05, "hole_barrier_eV": 2.11, "interface_energy_J_per_m2": -3.29, "rough_electron_barriers_at_the_semiconductors_upper_and_lower_faces_from_the_field_in_its_middle_eV": [0.28, -0.18], "depth_of_the_deepest_atom_whose_bonding_differs_from_the_bulks_angstrom": 4.9, "k_mesh": [4, 2, 1], "largest_force_eV_per_angstrom": 0.116, "relaxation_settled": true, "thickest_mixed_layer_angstrom": 4.4, "contact_atoms": 45, "contact_atoms_over_3.6_angstrom_from_the_semiconductors": 14, "structure_from_the_learned_potential": {"lattice_angstrom": [[0.0, 6.778, 0.0], [-12.511, 0.0, 0.0], [-5.525, -1.642, 35.92]], "species": ["Sc", "Sc", "Sc", "Sc", "Sc", "Sc", "Sc", "Sc", "S", "S", "Sc", "Sc", "Sc", "Sc", "S", "Sc", "Sc", "S", "Sc", "Cd", "S", "S", "S", "Sc", "Cd", "Cd", "Sc", "Cd", "Cd", "Cd", "S", "S", "S", "Cd", "Cd", "S", "Cd", "S", "Cd", "S", "Cd", "S", "Cd", "S", "Cd", "S", "Cd", "S", "Cd", "S", "Cd", "S", "Cd", "S", "Cd", "S", "Cd", "S", "Cd", "S", "Cd", "S", "Cd", "S", "Cd", "S", "Cd", "S", "Cd", "S", "Cd", "S", "Cd", "S", "Cd", "S", "Cd", "S", "Cd", "S", "Cd", "S", "Cd", "Cd", "S", "S", "Cd", "S", "S", "Cd", "Sc", "Sc", "Cd", "Sc", "Cd", "Sc", "S", "S", "S", "S", "Sc", "Sc", "S", "Sc", "S", "Sc", "Sc", "Sc", "Sc", "Sc", "S", "Sc", "Sc", "Sc", "Sc", "Sc", "Sc", "Sc", "Sc", "Sc", "Sc", "Sc", "Sc", "Sc", "Sc", "Sc", "Sc"], "cartesian_positions_angstrom": [[-12.579, 4.0, -15.742], [-0.154, 0.614, -15.774], [-6.229, 5.728, -15.129], [-6.201, 2.334, -15.12], [-3.328, 4.004, -14.903], [-3.342, 0.617, -14.82], [-9.768, 5.701, -14.706], [-9.774, 2.305, -14.516], [-11.481, 0.581, -13.572], [-11.407, 4.032, -13.44], [-0.849, 5.668, -13.071], [-0.812, 2.319, -13.038], [-7.502, 4.061, -12.711], [-7.398, 0.685, -12.672], [-2.678, 3.977, -12.454], [-4.618, 5.681, -12.264], [-4.601, 2.294, -12.176], [-9.058, 2.347, -11.689], [-10.808, 0.613, -11.194], [-2.334, 0.471, -10.94], [-5.891, 0.472, -10.619], [-0.03, 5.687, -10.563], [-0.086, 2.259, -10.505], [-10.732, 3.95, -10.56], [-8.424, 5.824, -10.363], [-5.932, 3.973, -10.13], [-1.844, 4.034, -10.065], [-3.892, 1.97, -9.244], [-10.326, -0.093, -8.162], [-1.972, -0.002, -8.057], [-10.462, 3.993, -8.01], [-6.364, 4.298, -7.654], [-2.054, 4.205, -7.609], [-6.31, 6.811, -7.685], [-8.485, 3.357, -6.58], [-8.412, 0.822, -6.626], [-4.25, 3.46, -6.54], [-4.159, 0.876, -6.686], [-12.421, 3.215, -6.561], [-12.416, 0.682, -6.729], [-4.17, 0.003, -4.214], [-4.17, 4.226, -4.214], [-12.511, 0.003, -4.214], [-12.511, 4.226, -4.214], [-8.341, 0.003, -4.214], [-8.341, 4.226, -4.214], [-6.256, 3.392, -3.01], [-6.256, 0.837, -3.01], [-2.085, 3.392, -3.01], [-2.085, 0.837, -3.01], [-10.426, 3.392, -3.01], [-10.426, 0.837, -3.01], [-2.085, 0.003, -0.602], [-2.085, 4.226, -0.602], [-10.426, 0.003, -0.602], [-10.426, 4.226, -0.602], [-6.256, 0.003, -0.602], [-6.256, 4.226, -0.602], [-4.17, 3.392, 0.602], [-4.17, 0.837, 0.602], [-12.511, 3.392, 0.602], [-12.511, 0.837, 0.602], [-8.341, 3.392, 0.602], [-8.341, 0.837, 0.602], [-12.511, 0.003, 3.01], [-12.511, 4.226, 3.01], [-8.341, 0.003, 3.01], [-8.341, 4.226, 3.01], [-4.17, 0.003, 3.01], [-4.17, 4.226, 3.01], [-2.085, 3.392, 4.214], [-2.085, 0.837, 4.214], [-10.426, 3.392, 4.214], [-10.426, 0.837, 4.214], [-6.256, 3.392, 4.214], [-6.256, 0.837, 4.214], [-10.432, -0.008, 6.597], [-10.58, 4.216, 6.6], [-6.094, -0.073, 6.602], [-6.441, 4.173, 6.651], [-2.192, 0.179, 6.648], [-2.437, 4.401, 6.476], [-8.542, 3.237, 7.769], [-0.361, 3.966, 7.754], [-4.18, 0.932, 7.978], [-8.272, 0.688, 7.76], [-4.48, 3.56, 8.192], [-12.397, 1.028, 8.058], [-10.112, 5.529, 10.246], [-2.314, 4.134, 9.877], [-12.473, 6.109, 9.905], [-11.613, 2.754, 10.041], [-3.038, 0.439, 10.311], [-8.546, 0.696, 10.235], [-8.076, 3.651, 10.517], [-4.991, 4.829, 11.063], [-6.257, 7.002, 11.26], [-12.384, 0.905, 11.89], [-12.457, 4.13, 12.017], [-4.47, 2.65, 12.098], [-1.916, 2.458, 12.478], [-1.741, 5.962, 12.772], [-8.992, 0.817, 12.95], [-6.983, 2.426, 12.931], [-9.021, 4.022, 13.217], [-7.244, 5.737, 13.257], [-10.704, 5.798, 12.819], [-4.489, 0.54, 13.553], [-10.93, 2.424, 13.394], [-4.503, 4.123, 14.12], [-1.955, 4.069, 14.409], [-8.985, 0.682, 15.599], [-8.992, 4.11, 15.721], [-2.646, 2.199, 15.866], [-2.693, 5.882, 15.945], [-12.295, 0.658, 16.156], [-12.403, 4.089, 16.083], [-6.039, 2.301, 16.192], [-6.074, 5.811, 16.245], [-10.453, 2.384, 18.132], [-10.44, 5.763, 18.198], [-4.027, 4.041, 18.128], [-4.004, 0.681, 18.256], [-1.223, 2.364, 18.73], [-1.212, 5.764, 18.73], [-7.649, 4.032, 18.518], [-7.683, 0.686, 18.478]]}, "structure_relaxed_in_r2scan": {"lattice_angstrom": [[0.0, 6.778, 0.0], [-12.511, 0.0, 0.0], [-5.585, -1.668, 35.727]], "species": ["Sc", "Sc", "Sc", "Sc", "Sc", "Sc", "Sc", "Sc", "S", "S", "Sc", "Sc", "Sc", "Sc", "S", "Sc", "Sc", "S", "Sc", "Cd", "S", "S", "S", "Sc", "Cd", "Cd", "Sc", "Cd", "Cd", "Cd", "S", "S", "S", "Cd", "Cd", "S", "Cd", "S", "Cd", "S", "Cd", "S", "Cd", "S", "Cd", "S", "Cd", "S", "Cd", "S", "Cd", "S", "Cd", "S", "Cd", "S", "Cd", "S", "Cd", "S", "Cd", "S", "Cd", "S", "Cd", "S", "Cd", "S", "Cd", "S", "Cd", "S", "Cd", "S", "Cd", "S", "Cd", "S", "Cd", "S", "Cd", "S", "Cd", "Cd", "S", "S", "Cd", "S", "S", "Cd", "Sc", "Sc", "Cd", "Sc", "Cd", "Sc", "S", "S", "S", "S", "Sc", "Sc", "S", "Sc", "S", "Sc", "Sc", "Sc", "Sc", "Sc", "S", "Sc", "Sc", "Sc", "Sc", "Sc", "Sc", "Sc", "Sc", "Sc", "Sc", "Sc", "Sc", "Sc", "Sc", "Sc", "Sc"], "cartesian_positions_angstrom": [[-12.639, 4.01, -15.781], [-0.216, 0.627, -15.822], [-6.109, 5.748, -15.053], [-6.047, 2.351, -15.037], [-3.311, 3.997, -14.813], [-3.298, 0.614, -14.694], [-9.903, 5.713, -14.59], [-9.857, 2.311, -14.386], [-11.575, 0.61, -13.586], [-11.471, 4.029, -13.409], [-0.858, 5.668, -13.055], [-0.848, 2.347, -13.009], [-7.474, 4.056, -12.768], [-7.387, 0.64, -12.706], [-2.707, 4.013, -12.369], [-4.719, 5.642, -12.168], [-4.591, 2.293, -12.142], [-9.017, 2.334, -11.717], [-10.819, 0.646, -11.258], [-2.393, 0.441, -10.941], [-5.925, 0.536, -10.519], [0.0, 5.714, -10.566], [-0.051, 2.27, -10.498], [-10.729, 3.955, -10.704], [-8.428, 5.798, -10.411], [-6.082, 3.906, -10.11], [-1.775, 4.053, -10.065], [-3.864, 2.051, -9.219], [-10.298, -0.036, -8.256], [-1.968, -0.029, -8.079], [-10.443, 4.026, -8.07], [-6.337, 4.261, -7.621], [-2.039, 4.16, -7.591], [-6.312, 6.796, -7.729], [-8.506, 3.359, -6.612], [-8.393, 0.816, -6.619], [-4.229, 3.43, -6.521], [-4.161, 0.858, -6.686], [-12.363, 3.209, -6.596], [-12.406, 0.671, -6.719], [-4.17, 0.003, -4.214], [-4.17, 4.226, -4.214], [-12.511, 0.003, -4.214], [-12.511, 4.226, -4.214], [-8.341, 0.003, -4.214], [-8.341, 4.226, -4.214], [-6.256, 3.392, -3.01], [-6.256, 0.837, -3.01], [-2.085, 3.392, -3.01], [-2.085, 0.837, -3.01], [-10.426, 3.392, -3.01], [-10.426, 0.837, -3.01], [-2.085, 0.003, -0.602], [-2.085, 4.226, -0.602], [-10.426, 0.003, -0.602], [-10.426, 4.226, -0.602], [-6.256, 0.003, -0.602], [-6.256, 4.226, -0.602], [-4.17, 3.392, 0.602], [-4.17, 0.837, 0.602], [-12.511, 3.392, 0.602], [-12.511, 0.837, 0.602], [-8.341, 3.392, 0.602], [-8.341, 0.837, 0.602], [-12.511, 0.003, 3.01], [-12.511, 4.226, 3.01], [-8.341, 0.003, 3.01], [-8.341, 4.226, 3.01], [-4.17, 0.003, 3.01], [-4.17, 4.226, 3.01], [-2.085, 3.392, 4.214], [-2.085, 0.837, 4.214], [-10.426, 3.392, 4.214], [-10.426, 0.837, 4.214], [-6.256, 3.392, 4.214], [-6.256, 0.837, 4.214], [-10.429, -0.016, 6.627], [-10.601, 4.211, 6.595], [-6.093, -0.07, 6.629], [-6.474, 4.18, 6.623], [-2.259, 0.146, 6.649], [-2.473, 4.382, 6.448], [-8.565, 3.252, 7.801], [-0.408, 3.916, 7.746], [-4.203, 0.925, 8.028], [-8.272, 0.703, 7.783], [-4.526, 3.607, 8.23], [-12.502, 0.837, 8.065], [-10.016, 5.734, 10.296], [-2.352, 4.062, 9.905], [-12.42, 5.926, 9.996], [-11.972, 2.456, 10.06], [-2.934, 0.528, 10.321], [-8.44, 0.83, 10.292], [-8.093, 3.845, 10.505], [-4.964, 4.917, 11.083], [-6.212, 7.079, 11.415], [-12.397, 0.811, 11.974], [-12.391, 4.108, 11.994], [-4.433, 2.741, 12.137], [-1.889, 2.442, 12.558], [-1.729, 5.913, 12.755], [-8.935, 0.889, 12.923], [-6.907, 2.494, 12.916], [-8.983, 4.041, 13.133], [-7.243, 5.783, 13.358], [-10.645, 5.852, 12.944], [-4.471, 0.63, 13.555], [-10.926, 2.421, 13.408], [-4.496, 4.138, 14.19], [-1.942, 4.102, 14.429], [-9.004, 0.719, 15.528], [-9.025, 4.178, 15.654], [-2.546, 2.202, 15.862], [-2.652, 5.922, 15.931], [-12.237, 0.639, 16.054], [-12.389, 4.092, 16.053], [-6.0, 2.302, 16.336], [-6.035, 5.821, 16.413], [-10.55, 2.404, 18.02], [-10.52, 5.755, 18.148], [-3.87, 4.043, 18.084], [-3.833, 0.673, 18.27], [-1.18, 2.348, 18.745], [-1.153, 5.767, 18.759], [-7.906, 4.019, 18.437], [-7.949, 0.662, 18.378]]}}, {"contact_face": "(10-11)", "contact_strains_percent": [6.6, 0.7], "area_angstrom2": 84.8, "formula": "Cd37S45Sc39", "electron_barrier_eV": -0.08, "hole_barrier_eV": 2.25, "interface_energy_J_per_m2": -3.24, "rough_electron_barriers_at_the_semiconductors_upper_and_lower_faces_from_the_field_in_its_middle_eV": [-0.46, 0.29], "depth_of_the_deepest_atom_whose_bonding_differs_from_the_bulks_angstrom": 4.6, "k_mesh": [4, 4, 1], "largest_force_eV_per_angstrom": 0.072, "relaxation_settled": true, "thickest_mixed_layer_angstrom": 3.3, "contact_atoms": 39, "contact_atoms_over_3.6_angstrom_from_the_semiconductors": 12, "structure_from_the_learned_potential": {"lattice_angstrom": [[4.17, 6.778, 0.0], [-8.341, 6.778, 0.0], [-1.843, 2.411, 34.129]], "species": ["Sc", "Sc", "Sc", "Sc", "S", "S", "S", "Sc", "Sc", "Sc", "Sc", "S", "S", "S", "S", "Cd", "Sc", "Sc", "Sc", "S", "Cd", "Cd", "Cd", "Cd", "S", "Cd", "S", "Cd", "Cd", "S", "Cd", "S", "Cd", "S", "Cd", "S", "Cd", "S", "Cd", "S", "Cd", "S", "Cd", "S", "Cd", "S", "Cd", "S", "Cd", "S", "Cd", "S", "Cd", "S", "Cd", "S", "Cd", "S", "Cd", "S", "Cd", "S", "Cd", "S", "Cd", "S", "Cd", "S", "Cd", "S", "Cd", "S", "Cd", "S", "Cd", "S", "Cd", "S", "Cd", "Cd", "S", "Cd", "S", "S", "Sc", "Cd", "Sc", "S", "Sc", "Sc", "S", "Cd", "S", "S", "S", "S", "Sc", "Sc", "Sc", "S", "Sc", "Sc", "Sc", "Sc", "Sc", "Sc", "Sc", "Sc", "Sc", "Sc", "Sc", "Sc", "Sc", "Sc", "Sc", "Sc", "Sc", "Sc", "Sc", "Sc", "Sc"], "cartesian_positions_angstrom": [[0.705, 2.69, -14.332], [-6.607, 5.974, -14.194], [-0.423, 6.088, -14.23], [-1.414, 9.287, -14.074], [-0.298, 0.536, -13.48], [-1.359, 3.907, -13.446], [-3.405, 10.588, -13.319], [-3.607, 5.044, -13.229], [-4.611, 8.391, -13.13], [1.678, 8.51, -13.002], [2.873, 5.12, -12.755], [-6.545, 9.753, -12.078], [0.815, 6.367, -12.062], [-5.459, 6.248, -11.885], [-0.265, 9.757, -11.817], [-2.212, 7.252, -11.454], [-0.232, 4.29, -11.265], [-7.538, 7.535, -11.194], [-2.427, 10.882, -10.797], [-4.478, 12.251, -10.415], [-4.348, 8.386, -9.922], [-1.562, 2.12, -9.807], [0.096, 7.636, -9.749], [1.381, 2.608, -9.123], [-2.034, 11.01, -8.175], [-6.213, 6.813, -8.02], [-2.098, 4.175, -8.031], [2.033, 6.842, -7.834], [-2.055, 6.776, -8.072], [2.045, 4.319, -7.471], [-4.177, 3.448, -6.689], [-0.114, 7.663, -6.536], [-4.034, 10.184, -6.654], [-4.078, 7.584, -6.69], [-0.203, 3.382, -6.526], [0.01, 0.797, -6.64], [0.0, 6.781, -4.214], [0.0, 4.226, -4.214], [-4.17, 6.781, -4.214], [-4.17, 4.226, -4.214], [0.0, 0.003, -4.214], [-4.17, 11.004, -4.214], [-2.085, 3.392, -3.01], [2.085, 7.615, -3.01], [-2.085, 10.169, -3.01], [-2.085, 7.615, -3.01], [2.085, 3.392, -3.01], [-6.256, 7.615, -3.01], [2.085, 6.781, -0.602], [2.085, 4.226, -0.602], [-2.085, 6.781, -0.602], [-2.085, 4.226, -0.602], [-6.256, 6.781, -0.602], [-2.085, 11.004, -0.602], [0.0, 3.392, 0.602], [0.0, 0.837, 0.602], [-4.17, 3.392, 0.602], [0.0, 7.615, 0.602], [-4.17, 10.169, 0.602], [-4.17, 7.615, 0.602], [0.0, 0.003, 3.01], [-4.17, 11.004, 3.01], [0.0, 6.781, 3.01], [0.0, 4.226, 3.01], [-4.17, 6.781, 3.01], [-4.17, 4.226, 3.01], [2.085, 3.392, 4.214], [-6.256, 7.615, 4.214], [-2.085, 3.392, 4.214], [2.085, 7.615, 4.214], [-2.085, 10.169, 4.214], [-2.085, 7.615, 4.214], [-6.105, 6.906, 6.614], [-2.185, 11.045, 6.614], [2.17, 6.841, 6.716], [2.021, 4.298, 6.486], [-2.097, 6.854, 6.557], [-2.147, 4.185, 6.799], [-0.188, 9.853, 7.454], [-4.234, 10.01, 7.759], [-4.052, 7.494, 7.918], [0.158, 3.508, 8.032], [0.156, 0.507, 8.111], [-0.089, 7.441, 8.158], [-2.226, 4.773, 9.408], [-5.904, 10.864, 9.707], [-2.992, 12.012, 9.76], [-4.606, 4.079, 9.957], [0.463, 1.822, 10.453], [-1.028, 8.458, 10.564], [-5.899, 6.992, 10.831], [0.526, 5.568, 11.343], [-2.494, 6.497, 11.263], [-1.644, 3.069, 11.273], [3.481, 6.471, 11.278], [-3.269, 9.899, 11.306], [-4.284, 7.895, 12.537], [-3.395, 4.447, 12.542], [-5.207, 11.197, 12.713], [-6.585, 9.16, 12.778], [1.865, 7.848, 12.731], [-7.312, 6.798, 13.213], [-1.146, 6.888, 13.49], [-0.331, 3.489, 13.517], [-2.154, 10.274, 13.532], [-6.05, 9.097, 15.267], [1.224, 5.719, 15.247], [0.224, 9.173, 15.197], [-5.013, 5.784, 15.244], [-0.935, 1.318, 15.786], [-2.003, 4.785, 15.761], [-3.022, 8.232, 15.727], [-4.033, 11.619, 15.732], [0.484, 3.623, 17.55], [-0.608, 7.098, 17.434], [-1.624, 10.489, 17.592], [-6.796, 7.036, 17.674], [-2.758, 2.686, 18.184], [-3.773, 6.168, 18.177], [-4.817, 9.52, 18.207], [2.459, 6.051, 18.259]]}, "structure_relaxed_in_r2scan": {"lattice_angstrom": [[4.17, 6.778, 0.0], [-8.341, 6.778, 0.0], [-1.708, 2.471, 34.119]], "species": ["Sc", "Sc", "Sc", "Sc", "S", "S", "S", "Sc", "Sc", "Sc", "Sc", "S", "S", "S", "S", "Cd", "Sc", "Sc", "Sc", "S", "Cd", "Cd", "Cd", "Cd", "S", "Cd", "S", "Cd", "Cd", "S", "Cd", "S", "Cd", "S", "Cd", "S", "Cd", "S", "Cd", "S", "Cd", "S", "Cd", "S", "Cd", "S", "Cd", "S", "Cd", "S", "Cd", "S", "Cd", "S", "Cd", "S", "Cd", "S", "Cd", "S", "Cd", "S", "Cd", "S", "Cd", "S", "Cd", "S", "Cd", "S", "Cd", "S", "Cd", "S", "Cd", "S", "Cd", "S", "Cd", "Cd", "S", "Cd", "S", "S", "Sc", "Cd", "Sc", "S", "Sc", "Sc", "S", "Cd", "S", "S", "S", "S", "Sc", "Sc", "Sc", "S", "Sc", "Sc", "Sc", "Sc", "Sc", "Sc", "Sc", "Sc", "Sc", "Sc", "Sc", "Sc", "Sc", "Sc", "Sc", "Sc", "Sc", "Sc", "Sc", "Sc", "Sc"], "cartesian_positions_angstrom": [[0.738, 2.669, -14.355], [-6.542, 6.012, -14.228], [-0.349, 6.074, -14.342], [-1.388, 9.269, -14.121], [-0.287, 0.51, -13.528], [-1.353, 3.924, -13.527], [-3.38, 10.6, -13.359], [-3.603, 5.0, -13.036], [-4.6, 8.41, -13.014], [1.737, 8.542, -12.919], [2.921, 5.13, -12.709], [-6.553, 9.76, -12.05], [0.791, 6.363, -12.114], [-5.482, 6.261, -11.862], [-0.318, 9.673, -11.776], [-2.224, 7.168, -11.402], [-0.251, 4.274, -11.366], [-7.57, 7.555, -11.258], [-2.447, 10.923, -10.936], [-4.491, 12.255, -10.41], [-4.312, 8.481, -9.847], [-1.579, 2.197, -9.787], [0.142, 7.6, -9.74], [1.301, 2.581, -9.096], [-2.053, 10.985, -8.189], [-6.224, 6.796, -8.07], [-2.131, 4.141, -7.971], [2.071, 6.859, -7.82], [-2.028, 6.731, -8.113], [2.043, 4.321, -7.472], [-4.233, 3.429, -6.692], [-0.119, 7.654, -6.535], [-4.033, 10.186, -6.671], [-4.067, 7.578, -6.708], [-0.199, 3.394, -6.528], [0.033, 0.813, -6.612], [0.0, 6.781, -4.214], [0.0, 4.226, -4.214], [-4.17, 6.781, -4.214], [-4.17, 4.226, -4.214], [0.0, 0.003, -4.214], [-4.17, 11.004, -4.214], [-2.085, 3.392, -3.01], [2.085, 7.615, -3.01], [-2.085, 10.169, -3.01], [-2.085, 7.615, -3.01], [2.085, 3.392, -3.01], [-6.256, 7.615, -3.01], [2.085, 6.781, -0.602], [2.085, 4.226, -0.602], [-2.085, 6.781, -0.602], [-2.085, 4.226, -0.602], [-6.256, 6.781, -0.602], [-2.085, 11.004, -0.602], [0.0, 3.392, 0.602], [0.0, 0.837, 0.602], [-4.17, 3.392, 0.602], [0.0, 7.615, 0.602], [-4.17, 10.169, 0.602], [-4.17, 7.615, 0.602], [0.0, 0.003, 3.01], [-4.17, 11.004, 3.01], [0.0, 6.781, 3.01], [0.0, 4.226, 3.01], [-4.17, 6.781, 3.01], [-4.17, 4.226, 3.01], [2.085, 3.392, 4.214], [-6.256, 7.615, 4.214], [-2.085, 3.392, 4.214], [2.085, 7.615, 4.214], [-2.085, 10.169, 4.214], [-2.085, 7.615, 4.214], [-6.084, 6.853, 6.644], [-2.157, 11.028, 6.581], [2.188, 6.783, 6.72], [1.994, 4.261, 6.5], [-2.064, 6.824, 6.562], [-2.123, 4.174, 6.8], [-0.172, 9.882, 7.506], [-4.199, 10.039, 7.87], [-4.016, 7.481, 7.906], [0.121, 3.346, 7.991], [0.154, 0.502, 8.097], [-0.094, 7.434, 8.176], [-2.157, 4.796, 9.454], [-6.006, 11.007, 9.696], [-2.983, 11.996, 9.968], [-4.552, 4.04, 10.013], [0.487, 1.864, 10.51], [-1.1, 8.409, 10.551], [-5.839, 7.137, 10.663], [0.517, 5.626, 11.449], [-2.516, 6.463, 11.33], [-1.582, 3.128, 11.318], [3.534, 6.512, 11.335], [-3.273, 9.857, 11.32], [-4.32, 7.886, 12.518], [-3.417, 4.408, 12.53], [-5.208, 11.198, 12.699], [-6.597, 9.165, 12.786], [1.882, 7.867, 12.746], [-7.344, 6.848, 13.304], [-1.136, 6.933, 13.55], [-0.317, 3.508, 13.639], [-2.172, 10.239, 13.583], [-6.011, 9.106, 15.268], [1.295, 5.736, 15.233], [0.257, 9.201, 15.212], [-5.02, 5.767, 15.248], [-0.975, 1.298, 15.804], [-2.113, 4.804, 15.739], [-3.094, 8.214, 15.775], [-4.085, 11.607, 15.749], [0.366, 3.631, 17.319], [-0.638, 7.043, 17.274], [-1.715, 10.484, 17.448], [-6.849, 7.025, 17.544], [-2.836, 2.703, 18.197], [-3.829, 6.13, 18.194], [-4.931, 9.532, 18.272], [2.411, 6.043, 18.284]]}}, {"contact_face": "(10-10)", "contact_strains_percent": [-0.8, -5.7], "area_angstrom2": 113.1, "formula": "Cd50S59Sc63", "electron_barrier_eV": -0.09, "hole_barrier_eV": 2.25, "interface_energy_J_per_m2": -3.14, "rough_electron_barriers_at_the_semiconductors_upper_and_lower_faces_from_the_field_in_its_middle_eV": [0.23, -0.41], "depth_of_the_deepest_atom_whose_bonding_differs_from_the_bulks_angstrom": 4.9, "k_mesh": [4, 4, 1], "largest_force_eV_per_angstrom": 0.071, "relaxation_settled": true, "thickest_mixed_layer_angstrom": 5.4, "contact_atoms": 63, "contact_atoms_over_3.6_angstrom_from_the_semiconductors": 17, "structure_from_the_learned_potential": {"lattice_angstrom": [[8.341, 6.778, 0.0], [-8.341, 6.778, 0.0], [-2.9, 0.277, 36.423]], "species": ["Sc", "Sc", "Sc", "Sc", "Sc", "Sc", "Sc", "S", "S", "S", "Sc", "Sc", "Sc", "S", "Sc", "Sc", "S", "Sc", "Cd", "Sc", "Cd", "Sc", "S", "Sc", "S", "S", "Sc", "Cd", "Cd", "S", "Sc", "Sc", "S", "Sc", "S", "Cd", "S", "Cd", "S", "S", "Cd", "Cd", "Cd", "S", "Cd", "S", "Cd", "S", "Cd", "S", "Cd", "S", "Cd", "S", "Cd", "S", "Cd", "S", "Cd", "S", "Cd", "S", "Cd", "S", "Cd", "S", "Cd", "S", "Cd", "S", "Cd", "S", "Cd", "S", "Cd", "S", "Cd", "S", "Cd", "S", "Cd", "S", "Cd", "S", "Cd", "S", "Cd", "S", "Cd", "S", "Cd", "S", "Cd", "S", "Cd", "S", "Cd", "S", "Cd", "S", "Cd", "S", "Cd", "S", "Cd", "S", "Cd", "S", "S", "S", "S", "Cd", "Cd", "Cd", "Cd", "Cd", "S", "Sc", "Sc", "Cd", "Sc", "S", "S", "Cd", "Sc", "Cd", "S", "Sc", "Sc", "S", "Sc", "Sc", "Cd", "S", "S", "Sc", "Sc", "S", "S", "Sc", "Sc", "Sc", "Sc", "Sc", "Sc", "Sc", "Sc", "Sc", "Sc", "Sc", "Sc", "Sc", "Sc", "Sc", "Sc", "Sc", "Sc", "Sc", "Sc", "Sc", "Sc", "Sc", "Sc", "Sc", "Sc", "Sc", "Sc", "Sc", "Sc", "Sc", "Sc", "Sc"], "cartesian_positions_angstrom": [[-1.075, 2.093, -15.558], [-4.667, 6.673, -15.417], [6.055, 5.89, -15.363], [1.171, 7.772, -15.26], [-3.631, 9.617, -15.334], [2.677, 10.608, -15.082], [0.234, 4.781, -15.147], [2.516, 3.768, -14.615], [3.251, 8.305, -13.945], [7.554, 7.223, -13.626], [1.669, 1.547, -13.68], [0.273, 11.729, -13.473], [-1.445, 8.419, -13.457], [-2.138, 10.823, -13.548], [-2.53, 5.213, -13.384], [3.135, 5.791, -13.249], [-3.998, 7.588, -13.111], [5.491, 8.664, -12.922], [0.252, 6.324, -12.599], [1.831, 9.359, -12.151], [-0.186, 3.528, -12.255], [-5.495, 5.88, -11.865], [-4.041, 3.867, -11.644], [-0.004, 0.641, -11.144], [3.887, 4.616, -11.072], [0.528, 11.449, -10.956], [-1.984, 10.768, -10.853], [-1.534, 7.566, -10.728], [2.056, 6.973, -10.521], [5.983, 7.7, -10.334], [1.963, 3.382, -10.179], [-2.089, 3.414, -10.076], [-6.041, 7.675, -10.081], [0.381, 9.062, -9.058], [-1.993, 10.81, -8.214], [-2.067, 6.836, -8.153], [2.026, 10.74, -7.9], [2.1, 6.73, -7.822], [2.046, 4.088, -7.78], [-2.118, 4.18, -7.741], [6.214, 6.628, -7.913], [-6.195, 6.548, -7.738], [-0.036, 3.228, -6.546], [-0.026, 0.666, -6.698], [-4.237, 3.26, -6.562], [4.223, 7.483, -6.634], [4.214, 3.279, -6.624], [-4.098, 7.501, -6.666], [-0.089, 10.392, -6.5], [-0.018, 7.766, -6.68], [4.17, 6.781, -4.214], [4.17, 4.226, -4.214], [0.0, 6.781, -4.214], [0.0, 4.226, -4.214], [0.0, 0.003, -4.214], [0.0, 11.004, -4.214], [-4.17, 6.781, -4.214], [-4.17, 4.226, -4.214], [2.085, 3.392, -3.01], [-6.256, 7.615, -3.01], [-2.085, 3.392, -3.01], [6.256, 7.615, -3.01], [-2.085, 10.169, -3.01], [-2.085, 7.615, -3.01], [2.085, 10.169, -3.01], [2.085, 7.615, -3.01], [6.256, 6.781, -0.602], [-2.085, 11.004, -0.602], [2.085, 6.781, -0.602], [2.085, 4.226, -0.602], [-6.256, 6.781, -0.602], [2.085, 11.004, -0.602], [-2.085, 6.781, -0.602], [-2.085, 4.226, -0.602], [4.17, 3.392, 0.602], [-4.17, 7.615, 0.602], [0.0, 3.392, 0.602], [0.0, 0.837, 0.602], [0.0, 10.169, 0.602], [0.0, 7.615, 0.602], [-4.17, 3.392, 0.602], [4.17, 7.615, 0.602], [0.0, 0.003, 3.01], [0.0, 11.004, 3.01], [4.17, 6.781, 3.01], [4.17, 4.226, 3.01], [-4.17, 6.781, 3.01], [-4.17, 4.226, 3.01], [0.0, 6.781, 3.01], [0.0, 4.226, 3.01], [-2.085, 10.169, 4.214], [-2.085, 7.615, 4.214], [2.085, 3.392, 4.214], [-6.256, 7.615, 4.214], [2.085, 10.169, 4.214], [2.085, 7.615, 4.214], [-2.085, 3.392, 4.214], [6.256, 7.615, 4.214], [-6.229, 6.933, 6.657], [1.964, 11.144, 6.589], [6.303, 6.634, 6.549], [-2.053, 10.91, 6.727], [-2.055, 6.791, 6.604], [-1.999, 4.23, 6.59], [2.051, 6.579, 6.501], [2.019, 4.068, 6.671], [4.115, 10.122, 7.262], [0.085, 7.78, 7.482], [4.167, 7.586, 7.653], [-4.095, 7.613, 7.939], [-0.068, 0.781, 7.967], [4.288, 3.511, 8.204], [-0.151, 3.418, 8.222], [0.081, 10.455, 8.248], [2.104, 4.842, 9.376], [-0.529, 8.162, 9.888], [-4.155, 3.812, 9.847], [4.939, 7.991, 9.967], [-4.159, 6.441, 10.132], [-0.975, 5.333, 10.255], [-8.306, 6.766, 10.359], [6.105, 5.712, 10.418], [-6.197, 7.969, 10.789], [1.857, 9.872, 11.118], [4.052, 4.83, 11.466], [1.372, 6.662, 11.546], [-3.311, 9.234, 11.621], [-0.99, 10.601, 11.63], [0.786, 3.255, 11.544], [-1.299, 1.816, 11.602], [-2.929, 3.737, 12.06], [-1.818, 7.195, 12.391], [3.653, 7.893, 12.585], [-4.034, 5.871, 12.689], [0.239, 12.468, 13.066], [-5.195, 8.029, 13.142], [6.202, 6.599, 13.215], [2.565, 4.0, 13.31], [-0.975, 9.205, 13.671], [2.441, 11.37, 13.913], [-3.292, 10.189, 14.167], [0.293, 5.398, 14.115], [1.307, 8.433, 14.171], [-1.032, 2.657, 14.262], [3.35, 5.962, 15.023], [-2.89, 5.213, 14.974], [4.355, 9.019, 15.188], [-0.498, 11.023, 15.289], [-7.621, 7.036, 15.215], [1.928, 3.014, 15.485], [-1.536, 7.76, 15.611], [-5.23, 6.17, 16.913], [-3.958, 8.963, 17.206], [-0.481, 4.184, 16.974], [5.514, 5.064, 17.135], [0.954, 6.976, 17.042], [6.718, 7.924, 16.973], [1.944, 10.005, 16.976], [-2.217, 6.523, 18.328], [-0.996, 9.444, 18.27], [2.601, 4.575, 18.196], [0.163, 12.335, 18.194], [3.778, 7.572, 18.158], [1.324, 1.682, 18.216], [-3.411, 3.732, 17.972], [-4.604, 7.466, 19.986], [-3.441, 10.438, 20.213], [0.216, 5.604, 19.848], [6.148, 6.602, 20.074], [1.374, 8.481, 20.087], [-1.084, 2.668, 19.735], [2.609, 11.428, 19.869]]}, "structure_relaxed_in_r2scan": {"lattice_angstrom": [[8.341, 6.778, 0.0], [-8.341, 6.778, 0.0], [-2.935, 0.295, 36.449]], "species": ["Sc", "Sc", "Sc", "Sc", "Sc", "Sc", "Sc", "S", "S", "S", "Sc", "Sc", "Sc", "S", "Sc", "Sc", "S", "Sc", "Cd", "Sc", "Cd", "Sc", "S", "Sc", "S", "S", "Sc", "Cd", "Cd", "S", "Sc", "Sc", "S", "Sc", "S", "Cd", "S", "Cd", "S", "S", "Cd", "Cd", "Cd", "S", "Cd", "S", "Cd", "S", "Cd", "S", "Cd", "S", "Cd", "S", "Cd", "S", "Cd", "S", "Cd", "S", "Cd", "S", "Cd", "S", "Cd", "S", "Cd", "S", "Cd", "S", "Cd", "S", "Cd", "S", "Cd", "S", "Cd", "S", "Cd", "S", "Cd", "S", "Cd", "S", "Cd", "S", "Cd", "S", "Cd", "S", "Cd", "S", "Cd", "S", "Cd", "S", "Cd", "S", "Cd", "S", "Cd", "S", "Cd", "S", "Cd", "S", "Cd", "S", "S", "S", "S", "Cd", "Cd", "Cd", "Cd", "Cd", "S", "Sc", "Sc", "Cd", "Sc", "S", "S", "Cd", "Sc", "Cd", "S", "Sc", "Sc", "S", "Sc", "Sc", "Cd", "S", "S", "Sc", "Sc", "S", "S", "Sc", "Sc", "Sc", "Sc", "Sc", "Sc", "Sc", "Sc", "Sc", "Sc", "Sc", "Sc", "Sc", "Sc", "Sc", "Sc", "Sc", "Sc", "Sc", "Sc", "Sc", "Sc", "Sc", "Sc", "Sc", "Sc", "Sc", "Sc", "Sc", "Sc", "Sc", "Sc", "Sc"], "cartesian_positions_angstrom": [[-1.11, 2.115, -15.361], [-4.626, 6.674, -15.459], [6.104, 5.864, -15.304], [1.169, 7.789, -15.237], [-3.654, 9.604, -15.234], [2.718, 10.612, -15.161], [0.206, 4.849, -15.187], [2.478, 3.799, -14.654], [3.276, 8.355, -14.005], [7.342, 7.252, -13.391], [1.702, 1.55, -13.668], [0.342, 11.861, -13.526], [-1.455, 8.272, -13.462], [-2.007, 10.724, -13.575], [-2.541, 5.096, -13.423], [3.142, 5.857, -13.336], [-4.043, 7.611, -13.14], [5.296, 8.54, -12.507], [0.349, 6.269, -12.426], [1.899, 9.444, -12.221], [-0.181, 3.493, -12.3], [-5.531, 5.921, -11.811], [-4.078, 3.923, -11.549], [-0.013, 0.747, -11.08], [3.976, 4.75, -11.132], [0.505, 11.441, -10.991], [-1.958, 10.715, -10.869], [-1.586, 7.44, -10.705], [2.586, 7.194, -10.595], [6.095, 8.059, -10.077], [1.993, 3.518, -10.29], [-2.005, 3.885, -10.058], [-6.055, 7.773, -10.061], [0.518, 9.117, -9.23], [-2.023, 10.851, -8.215], [-2.109, 6.813, -8.117], [2.005, 10.803, -7.898], [1.978, 6.728, -7.976], [2.037, 4.098, -7.824], [-2.145, 4.187, -7.606], [6.154, 6.658, -7.872], [-6.215, 6.62, -7.74], [-0.017, 3.24, -6.571], [-0.048, 0.679, -6.673], [-4.282, 3.218, -6.572], [4.116, 7.457, -6.624], [4.207, 3.323, -6.669], [-4.131, 7.548, -6.631], [-0.107, 10.277, -6.517], [-0.082, 7.709, -6.656], [4.17, 6.781, -4.214], [4.17, 4.226, -4.214], [0.0, 6.781, -4.214], [0.0, 4.226, -4.214], [0.0, 0.003, -4.214], [0.0, 11.004, -4.214], [-4.17, 6.781, -4.214], [-4.17, 4.226, -4.214], [2.085, 3.392, -3.01], [-6.256, 7.615, -3.01], [-2.085, 3.392, -3.01], [6.256, 7.615, -3.01], [-2.085, 10.169, -3.01], [-2.085, 7.615, -3.01], [2.085, 10.169, -3.01], [2.085, 7.615, -3.01], [6.256, 6.781, -0.602], [-2.085, 11.004, -0.602], [2.085, 6.781, -0.602], [2.085, 4.226, -0.602], [-6.256, 6.781, -0.602], [2.085, 11.004, -0.602], [-2.085, 6.781, -0.602], [-2.085, 4.226, -0.602], [4.17, 3.392, 0.602], [-4.17, 7.615, 0.602], [0.0, 3.392, 0.602], [0.0, 0.837, 0.602], [0.0, 10.169, 0.602], [0.0, 7.615, 0.602], [-4.17, 3.392, 0.602], [4.17, 7.615, 0.602], [0.0, 0.003, 3.01], [0.0, 11.004, 3.01], [4.17, 6.781, 3.01], [4.17, 4.226, 3.01], [-4.17, 6.781, 3.01], [-4.17, 4.226, 3.01], [0.0, 6.781, 3.01], [0.0, 4.226, 3.01], [-2.085, 10.169, 4.214], [-2.085, 7.615, 4.214], [2.085, 3.392, 4.214], [-6.256, 7.615, 4.214], [2.085, 10.169, 4.214], [2.085, 7.615, 4.214], [-2.085, 3.392, 4.214], [6.256, 7.615, 4.214], [-6.225, 6.914, 6.679], [1.948, 11.128, 6.592], [6.306, 6.592, 6.554], [-2.073, 10.877, 6.747], [-2.043, 6.781, 6.616], [-1.98, 4.218, 6.591], [2.023, 6.603, 6.531], [2.008, 4.088, 6.651], [4.115, 10.125, 7.233], [0.067, 7.893, 7.38], [4.181, 7.584, 7.617], [-4.086, 7.543, 7.964], [-0.078, 0.728, 8.003], [4.218, 3.472, 8.26], [-0.121, 3.386, 8.254], [0.069, 10.567, 8.394], [2.08, 4.956, 9.376], [-0.575, 8.047, 9.796], [-4.135, 3.71, 9.839], [4.993, 7.976, 9.935], [-4.225, 6.289, 10.152], [-0.955, 5.248, 10.352], [-8.293, 6.724, 10.438], [6.094, 5.72, 10.478], [-6.155, 7.892, 10.784], [1.856, 9.835, 11.075], [4.037, 4.894, 11.482], [1.362, 6.731, 11.526], [-3.31, 9.253, 11.625], [-0.986, 10.565, 11.588], [0.884, 3.171, 11.503], [-1.248, 1.794, 11.635], [-2.926, 3.673, 12.089], [-1.825, 7.232, 12.368], [3.68, 7.905, 12.555], [-4.004, 5.844, 12.654], [0.198, 12.417, 13.048], [-5.18, 7.999, 13.147], [6.195, 6.626, 13.313], [2.553, 3.984, 13.307], [-0.977, 9.188, 13.668], [2.411, 11.346, 13.822], [-3.286, 10.184, 14.135], [0.284, 5.428, 14.034], [1.319, 8.405, 14.122], [-0.979, 2.718, 14.221], [3.355, 5.979, 14.965], [-2.963, 5.259, 14.949], [4.382, 9.049, 15.183], [-0.494, 11.005, 15.265], [-7.649, 7.065, 15.141], [1.953, 3.01, 15.524], [-1.469, 7.735, 15.626], [-5.281, 6.227, 16.853], [-3.9, 8.952, 17.158], [-0.506, 4.247, 16.944], [5.49, 5.124, 17.004], [1.084, 6.938, 17.013], [6.738, 7.965, 16.922], [1.952, 10.029, 16.907], [-2.192, 6.575, 18.337], [-0.994, 9.483, 18.283], [2.669, 4.561, 18.217], [0.146, 12.378, 18.126], [3.812, 7.63, 18.251], [1.321, 1.737, 18.263], [-3.422, 3.786, 18.023], [-4.592, 7.499, 19.969], [-3.508, 10.459, 20.303], [0.246, 5.583, 19.805], [6.16, 6.52, 19.938], [1.36, 8.458, 20.106], [-1.152, 2.653, 19.76], [2.58, 11.456, 19.765]]}}, {"contact_face": "(10-10)", "contact_strains_percent": [0.1, -6.5], "area_angstrom2": 113.1, "formula": "Cd53S62Sc63", "electron_barrier_eV": -0.22, "hole_barrier_eV": 2.39, "interface_energy_J_per_m2": -3.18, "rough_electron_barriers_at_the_semiconductors_upper_and_lower_faces_from_the_field_in_its_middle_eV": [0.02, -0.46], "depth_of_the_deepest_atom_whose_bonding_differs_from_the_bulks_angstrom": 4.0, "k_mesh": [4, 2, 1], "largest_force_eV_per_angstrom": 0.043, "relaxation_settled": true, "thickest_mixed_layer_angstrom": 4.6, "contact_atoms": 63, "contact_atoms_over_3.6_angstrom_from_the_semiconductors": 16, "structure_from_the_learned_potential": {"lattice_angstrom": [[4.17, 6.778, 0.0], [-12.511, 6.778, 0.0], [-3.437, 5.636, 37.081]], "species": ["Sc", "Sc", "Sc", "Sc", "Sc", "Sc", "Sc", "S", "S", "Cd", "S", "Sc", "Sc", "Sc", "Cd", "Sc", "Sc", "Sc", "Cd", "Sc", "S", "S", "Sc", "Sc", "Sc", "Cd", "S", "S", "S", "Sc", "Sc", "Sc", "S", "Sc", "Cd", "Cd", "S", "S", "S", "S", "Cd", "Cd", "Cd", "S", "Cd", "S", "Cd", "S", "Cd", "S", "Cd", "S", "Cd", "S", "Cd", "S", "Cd", "S", "Cd", "S", "Cd", "S", "Cd", "S", "Cd", "S", "Cd", "S", "Cd", "S", "Cd", "S", "Cd", "S", "Cd", "S", "Cd", "S", "Cd", "S", "Cd", "S", "Cd", "S", "Cd", "S", "Cd", "S", "Cd", "S", "Cd", "S", "Cd", "S", "Cd", "S", "Cd", "S", "Cd", "S", "Cd", "S", "Cd", "S", "Cd", "S", "Cd", "S", "S", "Cd", "S", "Cd", "Cd", "S", "Cd", "S", "Sc", "Cd", "Cd", "Cd", "S", "Sc", "Cd", "S", "S", "S", "Sc", "Sc", "S", "Cd", "Cd", "Cd", "Sc", "Sc", "S", "Sc", "S", "Cd", "Sc", "S", "S", "S", "S", "S", "Sc", "Sc", "Sc", "Sc", "Sc", "Sc", "Sc", "Sc", "Sc", "Sc", "Sc", "Sc", "Sc", "Sc", "Sc", "Sc", "Sc", "Sc", "Sc", "Sc", "Sc", "Sc", "Sc", "Sc", "Sc", "Sc", "Sc", "Sc", "Sc", "Sc", "Sc", "Sc", "Sc", "Sc"], "cartesian_positions_angstrom": [[-0.458, 7.261, -15.089], [-11.145, 9.317, -15.24], [-8.135, 10.096, -14.816], [-6.464, 5.337, -14.79], [-5.13, 11.186, -14.95], [-3.514, 6.222, -14.814], [-1.771, 1.651, -14.941], [-2.518, 3.95, -14.137], [-6.9, 11.832, -13.274], [-6.877, 7.867, -13.169], [0.124, 1.277, -13.32], [-4.837, 3.085, -13.205], [-3.901, 8.961, -13.075], [-9.846, 7.375, -12.938], [0.924, 7.282, -12.5], [-0.136, 4.22, -13.096], [-9.322, 12.475, -12.953], [-1.905, 6.974, -12.218], [-7.799, 4.994, -11.953], [-5.09, 6.105, -11.64], [-10.046, 10.07, -12.997], [-4.223, 3.887, -10.833], [-0.38, 1.227, -10.814], [-6.491, 11.644, -10.604], [-7.919, 7.333, -9.889], [-5.343, 8.844, -10.544], [0.025, 3.72, -10.584], [-8.953, 12.28, -10.447], [-10.397, 7.467, -10.328], [-2.229, 9.587, -10.166], [1.068, 5.951, -9.816], [-2.134, 4.545, -9.754], [-1.409, 7.033, -9.754], [-9.97, 9.973, -10.395], [2.159, 8.229, -8.358], [-5.415, 6.627, -8.564], [-6.277, 11.134, -8.011], [-6.34, 4.059, -7.946], [2.042, 4.204, -7.997], [-2.161, 4.213, -7.342], [-2.025, 6.821, -7.197], [-10.425, 6.819, -7.449], [-4.464, 3.274, -6.49], [0.245, 7.578, -6.579], [0.229, 3.377, -6.53], [-0.047, 0.865, -6.599], [-4.276, 10.266, -6.656], [-4.236, 7.681, -6.556], [-8.351, 10.274, -6.705], [-8.118, 7.69, -7.17], [0.0, 6.781, -4.214], [0.0, 4.226, -4.214], [0.0, 0.003, -4.214], [-8.341, 11.004, -4.214], [-4.17, 6.781, -4.214], [-4.17, 4.226, -4.214], [-8.341, 6.781, -4.214], [-4.17, 11.004, -4.214], [-2.085, 3.392, -3.01], [2.085, 7.615, -3.01], [2.085, 3.392, -3.01], [-10.426, 7.615, -3.01], [-6.256, 3.392, -3.01], [-2.085, 7.615, -3.01], [-6.256, 10.169, -3.01], [-6.256, 7.615, -3.01], [2.085, 6.781, -0.602], [2.085, 4.226, -0.602], [-10.426, 6.781, -0.602], [-6.256, 11.004, -0.602], [-2.085, 6.781, -0.602], [-2.085, 4.226, -0.602], [-6.256, 6.781, -0.602], [-6.256, 4.226, -0.602], [0.0, 3.392, 0.602], [0.0, 0.837, 0.602], [-8.341, 10.169, 0.602], [-8.341, 7.615, 0.602], [-4.17, 3.392, 0.602], [0.0, 7.615, 0.602], [-4.17, 10.169, 0.602], [-4.17, 7.615, 0.602], [0.0, 0.003, 3.01], [-8.341, 11.004, 3.01], [-8.341, 6.781, 3.01], [-4.17, 11.004, 3.01], [0.0, 6.781, 3.01], [0.0, 4.226, 3.01], [-4.17, 6.781, 3.01], [-4.17, 4.226, 3.01], [2.085, 3.392, 4.214], [-10.426, 7.615, 4.214], [-6.256, 10.169, 4.214], [-6.256, 7.615, 4.214], [-2.085, 3.392, 4.214], [2.085, 7.615, 4.214], [-6.256, 3.392, 4.214], [-2.085, 7.615, 4.214], [-10.531, 6.564, 6.499], [-6.247, 10.826, 6.68], [-6.261, 6.722, 6.582], [-6.305, 4.196, 6.618], [2.244, 6.814, 6.578], [2.027, 4.244, 6.661], [-2.141, 6.77, 6.595], [-1.931, 4.22, 6.668], [-8.406, 9.838, 7.459], [-4.219, 7.756, 7.695], [0.079, 7.61, 7.615], [-4.125, 3.315, 7.4], [-8.505, 7.368, 7.824], [-4.23, 10.294, 8.392], [0.12, 4.052, 8.418], [0.072, 0.562, 8.246], [-4.167, 6.421, 9.779], [-6.576, 11.713, 10.106], [-9.986, 7.359, 9.974], [0.537, 6.67, 10.006], [-6.434, 4.628, 9.951], [-1.883, 4.743, 10.321], [-9.725, 9.93, 10.043], [-8.934, 12.269, 9.915], [-1.233, 1.925, 10.338], [-0.758, 8.941, 10.801], [-4.794, 8.53, 11.434], [-7.98, 6.743, 11.317], [0.881, 3.846, 11.804], [-4.811, 11.129, 11.702], [-11.474, 8.035, 12.052], [-4.218, 4.778, 12.042], [-8.17, 9.22, 12.22], [2.383, 6.502, 12.308], [-2.406, 8.172, 12.469], [-3.217, 2.132, 12.616], [-0.942, 5.757, 12.715], [-6.049, 6.953, 13.03], [-2.813, 10.688, 13.111], [-8.409, 11.566, 13.63], [-10.325, 8.052, 14.364], [-5.541, 12.165, 14.143], [1.377, 3.724, 14.383], [-1.661, 2.861, 14.43], [-3.799, 7.451, 14.448], [-0.651, 8.487, 14.472], [-2.644, 5.166, 14.608], [0.451, 6.134, 14.824], [-4.431, 9.909, 15.026], [3.262, 7.328, 15.136], [-5.568, 4.1, 15.152], [-7.423, 9.147, 15.258], [-8.05, 6.162, 16.019], [2.784, 4.268, 16.39], [-6.87, 12.128, 16.303], [-0.206, 3.36, 16.412], [-3.236, 2.318, 16.401], [-2.149, 7.942, 16.405], [-5.255, 7.056, 16.389], [-5.991, 9.575, 18.005], [-1.166, 5.675, 18.159], [-2.96, 10.548, 17.963], [-8.974, 8.484, 17.933], [1.787, 6.66, 18.031], [-4.097, 4.734, 18.075], [0.558, 0.891, 18.102], [-3.633, 7.569, 19.244], [1.26, 3.734, 19.302], [-0.575, 8.638, 19.197], [-6.623, 6.64, 19.151], [-8.347, 11.526, 19.218], [-1.768, 2.79, 19.337], [-9.57, 5.665, 19.149], [-4.464, 10.081, 20.854], [0.318, 6.185, 20.965], [-5.64, 4.312, 20.973], [-7.538, 9.096, 20.831], [3.339, 7.126, 21.095], [-2.661, 5.205, 21.361], [-10.374, 8.024, 21.064]]}, "structure_relaxed_in_r2scan": {"lattice_angstrom": [[4.17, 6.778, 0.0], [-12.511, 6.778, 0.0], [-3.403, 5.639, 37.11]], "species": ["Sc", "Sc", "Sc", "Sc", "Sc", "Sc", "Sc", "S", "S", "Cd", "S", "Sc", "Sc", "Sc", "Cd", "Sc", "Sc", "Sc", "Cd", "Sc", "S", "S", "Sc", "Sc", "Sc", "Cd", "S", "S", "S", "Sc", "Sc", "Sc", "S", "Sc", "Cd", "Cd", "S", "S", "S", "S", "Cd", "Cd", "Cd", "S", "Cd", "S", "Cd", "S", "Cd", "S", "Cd", "S", "Cd", "S", "Cd", "S", "Cd", "S", "Cd", "S", "Cd", "S", "Cd", "S", "Cd", "S", "Cd", "S", "Cd", "S", "Cd", "S", "Cd", "S", "Cd", "S", "Cd", "S", "Cd", "S", "Cd", "S", "Cd", "S", "Cd", "S", "Cd", "S", "Cd", "S", "Cd", "S", "Cd", "S", "Cd", "S", "Cd", "S", "Cd", "S", "Cd", "S", "Cd", "S", "Cd", "S", "Cd", "S", "S", "Cd", "S", "Cd", "Cd", "S", "Cd", "S", "Sc", "Cd", "Cd", "Cd", "S", "Sc", "Cd", "S", "S", "S", "Sc", "Sc", "S", "Cd", "Cd", "Cd", "Sc", "Sc", "S", "Sc", "S", "Cd", "Sc", "S", "S", "S", "S", "S", "Sc", "Sc", "Sc", "Sc", "Sc", "Sc", "Sc", "Sc", "Sc", "Sc", "Sc", "Sc", "Sc", "Sc", "Sc", "Sc", "Sc", "Sc", "Sc", "Sc", "Sc", "Sc", "Sc", "Sc", "Sc", "Sc", "Sc", "Sc", "Sc", "Sc", "Sc", "Sc", "Sc", "Sc"], "cartesian_positions_angstrom": [[-0.486, 7.257, -15.069], [-11.148, 9.335, -15.22], [-8.149, 10.1, -14.769], [-6.503, 5.334, -14.793], [-5.153, 11.172, -14.934], [-3.565, 6.236, -14.82], [-1.796, 1.656, -14.939], [-2.536, 3.959, -14.193], [-6.925, 11.841, -13.264], [-6.857, 7.816, -13.19], [0.078, 1.243, -13.311], [-4.827, 3.066, -13.178], [-3.848, 8.935, -13.146], [-9.842, 7.377, -12.964], [0.888, 7.23, -12.549], [-0.164, 4.146, -13.047], [-9.405, 12.414, -12.964], [-1.895, 6.976, -12.17], [-7.785, 4.981, -11.993], [-5.027, 6.089, -11.616], [-10.047, 9.996, -12.989], [-4.299, 3.815, -10.78], [-0.334, 1.166, -10.775], [-6.524, 11.681, -10.618], [-7.889, 7.281, -9.958], [-5.408, 8.876, -10.644], [0.024, 3.636, -10.546], [-8.968, 12.248, -10.458], [-10.375, 7.444, -10.316], [-2.353, 9.59, -10.188], [1.045, 5.904, -9.902], [-2.161, 4.534, -9.872], [-1.354, 7.054, -9.733], [-9.982, 9.952, -10.452], [2.107, 8.2, -8.363], [-5.401, 6.616, -8.566], [-6.275, 11.159, -8.0], [-6.335, 4.05, -7.939], [2.046, 4.18, -8.014], [-2.145, 4.242, -7.412], [-1.998, 6.837, -7.222], [-10.408, 6.839, -7.416], [-4.421, 3.308, -6.529], [0.251, 7.604, -6.544], [0.206, 3.39, -6.562], [-0.058, 0.875, -6.591], [-4.271, 10.274, -6.674], [-4.214, 7.689, -6.55], [-8.347, 10.254, -6.745], [-8.099, 7.658, -7.044], [0.0, 6.781, -4.214], [0.0, 4.226, -4.214], [0.0, 0.003, -4.214], [-8.341, 11.004, -4.214], [-4.17, 6.781, -4.214], [-4.17, 4.226, -4.214], [-8.341, 6.781, -4.214], [-4.17, 11.004, -4.214], [-2.085, 3.392, -3.01], [2.085, 7.615, -3.01], [2.085, 3.392, -3.01], [-10.426, 7.615, -3.01], [-6.256, 3.392, -3.01], [-2.085, 7.615, -3.01], [-6.256, 10.169, -3.01], [-6.256, 7.615, -3.01], [2.085, 6.781, -0.602], [2.085, 4.226, -0.602], [-10.426, 6.781, -0.602], [-6.256, 11.004, -0.602], [-2.085, 6.781, -0.602], [-2.085, 4.226, -0.602], [-6.256, 6.781, -0.602], [-6.256, 4.226, -0.602], [0.0, 3.392, 0.602], [0.0, 0.837, 0.602], [-8.341, 10.169, 0.602], [-8.341, 7.615, 0.602], [-4.17, 3.392, 0.602], [0.0, 7.615, 0.602], [-4.17, 10.169, 0.602], [-4.17, 7.615, 0.602], [0.0, 0.003, 3.01], [-8.341, 11.004, 3.01], [-8.341, 6.781, 3.01], [-4.17, 11.004, 3.01], [0.0, 6.781, 3.01], [0.0, 4.226, 3.01], [-4.17, 6.781, 3.01], [-4.17, 4.226, 3.01], [2.085, 3.392, 4.214], [-10.426, 7.615, 4.214], [-6.256, 10.169, 4.214], [-6.256, 7.615, 4.214], [-2.085, 3.392, 4.214], [2.085, 7.615, 4.214], [-6.256, 3.392, 4.214], [-2.085, 7.615, 4.214], [-10.535, 6.582, 6.546], [-6.249, 10.833, 6.66], [-6.267, 6.707, 6.601], [-6.308, 4.187, 6.604], [2.209, 6.82, 6.594], [2.034, 4.255, 6.65], [-2.071, 6.784, 6.619], [-1.912, 4.228, 6.649], [-8.395, 9.857, 7.504], [-4.198, 7.724, 7.631], [0.096, 7.692, 7.637], [-4.119, 3.429, 7.526], [-8.488, 7.374, 7.84], [-4.199, 10.236, 8.404], [0.129, 4.069, 8.476], [0.046, 0.597, 8.225], [-4.123, 6.316, 9.707], [-6.634, 11.722, 10.107], [-9.963, 7.332, 10.045], [0.516, 6.659, 10.028], [-6.568, 4.806, 9.982], [-1.933, 4.647, 10.367], [-9.701, 9.898, 10.017], [-8.988, 12.254, 9.845], [-1.131, 1.877, 10.391], [-0.723, 8.922, 10.835], [-4.686, 8.4, 11.321], [-8.042, 6.66, 11.401], [0.955, 3.881, 11.815], [-4.971, 10.958, 11.763], [-11.382, 8.101, 12.123], [-4.37, 4.711, 11.993], [-8.126, 9.216, 12.238], [2.388, 6.509, 12.268], [-2.393, 8.133, 12.501], [-3.201, 2.14, 12.671], [-0.981, 5.702, 12.701], [-6.006, 7.058, 13.035], [-2.898, 10.598, 13.053], [-8.45, 11.576, 13.64], [-10.283, 8.114, 14.457], [-5.545, 12.207, 14.171], [1.367, 3.81, 14.411], [-1.626, 2.856, 14.446], [-3.798, 7.444, 14.446], [-0.664, 8.495, 14.476], [-2.681, 5.144, 14.617], [0.4, 6.165, 14.812], [-4.471, 9.925, 15.017], [3.263, 7.321, 15.058], [-5.618, 4.099, 15.064], [-7.394, 9.198, 15.188], [-8.048, 6.189, 16.005], [2.779, 4.3, 16.412], [-6.891, 12.16, 16.326], [-0.222, 3.383, 16.442], [-3.237, 2.322, 16.388], [-2.143, 7.897, 16.401], [-5.25, 7.069, 16.402], [-5.997, 9.598, 18.009], [-1.147, 5.673, 18.164], [-2.96, 10.54, 17.943], [-8.988, 8.512, 17.905], [1.778, 6.681, 18.028], [-4.112, 4.736, 17.983], [0.544, 0.931, 18.085], [-3.621, 7.506, 19.278], [1.279, 3.715, 19.339], [-0.585, 8.643, 19.176], [-6.638, 6.683, 19.174], [-8.347, 11.568, 19.242], [-1.789, 2.842, 19.379], [-9.571, 5.664, 19.15], [-4.436, 10.093, 20.85], [0.304, 6.181, 20.967], [-5.609, 4.355, 20.938], [-7.544, 9.114, 20.83], [3.34, 7.174, 21.079], [-2.651, 5.204, 21.462], [-10.339, 7.966, 21.05]]}}], "notes_on_the_results": {"notes": ["in cells 1, 2, 3 and 4 the two interfaces together are rich in the semiconductor's anions, as the search could choose among a face's endings and add atoms; a real contact with fewer to draw on could have another barrier", "at electron barriers under 0.18 eV the Fermi level is inside r²SCAN's own conduction band, whose electrons may hold the barrier up", "in all of its cells the two crystals have mixed, so the interface isn't abrupt: the barrier there is that of the mixed layer found, and not of the contact's own crystal and face, and the interface energy includes the heat of that reaction, as far as this thin cell and short search let it go", "the search could add or remove atoms at the chemical potentials given, as if from a reservoir, and the interface energy includes what that gained; had the two crystals been their only source, with pure elements left over, the same cells would give −2.65 J/m², or less if those elements reacted in turn", "the calculated gap is 0.2 to 0.4 eV narrower than the measured one"]}, "run_times": ["structure search with the learned potential PET-MAD, 5 runs (121 to 203 atoms): 745 to 1,207 s each on 16 vCPUs (AMD EPYC).", "r²SCAN relaxation in our DFT code, 4 runs (121 to 178 atoms): 122 to 726 s each on 16 vCPUs (AMD EPYC).", "r²SCAN single point in our DFT code (127 atoms): 498 s on 16 vCPUs (AMD EPYC).", "r²SCAN single point in our DFT code (121 atoms): 276 s on 16 vCPUs (Intel Xeon).", "r²SCAN single point in our DFT code, 2 runs (172 to 178 atoms): 184 to 262 s each on 60 vCPUs (AMD EPYC)."]}